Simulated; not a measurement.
{"formula": "Mg8PdAg2", "space_group": "C2/m", "property": "orbital make-up of the electronic states", "method": {"name": "r²SCAN, with Löwdin's projections of the states", "program": "our DFT code", "known_error": "In our tests on 61 crystals, our DFT code and VASP agreed within 0.05 eV on a centre and 1 point on a share nine times in ten, but another choice of orbitals often changes a share by 10 to 60% of itself, and typically moves a centre by 0.1 eV, or by 0.3 for an early metal's d and 0.7 for a metal's p."}, "notes": ["Our DFT code projects the states on free atoms' orbitals, made orthogonal by Löwdin's method, and our own script averages over energy, so counts and shares are approximate.", "A shell's centre is the mean energy of the middle 80% of its filled states, over all its element's atoms, and its marks are the means around their 10% and 90% points. Its count includes its share of the bonds, so a formally empty shell has one too.", "Energies are from the Fermi level, and states are counted down to −12 eV. A shell may have gaps between its marks, so its centre is a mean and needn't be a level. Weight in a distant band can pull a mark far out, and the centre too.", "Densities of states are of both spins, and are converged to about 5%, except beside narrow peaks and in dips. Those at the Fermi level are averaged over about 0.1 eV, so beside a steep edge they take in its tail."], "caution": "Some of these results are doubtful; see the notes after them.", "values": {"filled_shells": {"Pd 4d": {"electrons_per_atom": 9.7, "centre_eV": -3.26, "lower_mark_eV": -3.8, "upper_mark_eV": -2.4}, "Ag 4d": {"electrons_per_atom": 9.9, "centre_eV": -5.45, "lower_mark_eV": -5.7, "upper_mark_eV": -5.0}}, "states_at_the_fermi_level_per_eV_per_atom": 0.33, "mean_states_per_eV_per_atom_in_ranges_from_the_fermi_level": {"−1.5 to 0 eV": 0.35, "−0.3 to 0 eV": 0.36, "0 to 0.3 eV": 0.31, "0 to 1.5 eV": 0.29}, "shares_at_the_fermi_level_percent": {"Pd 4d": 3, "Ag 4d": 1, "the rest": 96}, "states_at_the_fermi_level_per_eV_per_atom_of_its_element": {"Pd 4d": 0.12, "Ag 4d": 0.022}}, "structure": {"cell": {"a": 15.145, "b": 4.661, "c": 6.645, "beta": 112.7}, "sites": [["Mg", "4i", 0.1078, 0, 0.4299], ["Mg", "4i", 0.1617, 0, 0.9246], ["Mg", "4i", 0.3195, 0, 0.7588], ["Mg", "4i", 0.4796, 0, 0.2271], ["Pd", "2a", 0, 0, 0], ["Ag", "4i", 0.3152, 0, 0.3291]], "relaxed_in": "r²SCAN", "starting_structure": "a calculated one from the Alexandria database"}, "ground_state": {"method": "r²SCAN", "program": "our DFT code", "energy_above_hull_meV_per_atom": 32, "magnetic_order": "none"}, "notes_on_the_results": {"notes": ["Within 1.5 eV of the Fermi level the density of states, per eV and atom and averaged over about 0.1 eV, is highest (0.36) at −0.75 eV. Within 1.5 eV of the Fermi level it is lowest (0.27) at +0.75 eV.", "The rest of the states lies in shells that aren't named, such as most elements' outer s, or in no orbital, as between the atoms. At the Fermi level it is so large that the named shells are a poor description. Most metals' empty p shells aren't projected on, so their neighbours' counts and shares take in part of that weight."]}, "run_times": {"this_property": ["Our DFT code, r²SCAN single point with density of states (11 atoms, 384 k-points, 2,475-point k-mesh for the density of states): 55 s on 16 vCPUs (AMD EPYC)."]}}